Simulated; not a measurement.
{"material": "GdSi on AlAs(001)", "family": "semiconductors under one contact", "design": {"semiconductor": "AlAs", "face": "(001)", "contact": "GdSi"}, "name": "GdSi on AlAs(001)", "semiconductor": "AlAs", "semiconductor_face": "(001)", "contact": "GdSi", "contact_structure": "FeB type", "contact_space_group": "Pnma", "spin": "none, so any magnetic order is left out", "terminating_element": null, "segregated_element": null, "method": "Periodic cells of alternating semiconductor and contact, each with two interfaces and its own orientation of the contact, which takes the strain. The learned potential PET-MAD chose each cell's endings and arrangement. Our DFT code then relaxed all but the semiconductor's middle in r²SCAN (PAW, 480 eV). A barrier joins r²SCAN's Fermi level to the bulk's HSE06 band edges through the electrostatic potential in that middle, with spin–orbit coupling in the valence edge. It and the interface energy are means of the cell's two interfaces. The interface energy is against the bulk semiconductor and the strained contact, whose strain energy is the learned potential's, at the chemical potentials given, which are in the middle of any range that is left free, and against the pure element for any added atoms. That with no reservoir has each cell at the potentials that favour it least, of those that the two crystals allow. A relaxation has settled once its forces are under 0.12 eV/Å and the next step promises under 0.03 eV, or once they are under 0.35 eV/Å and two steps have gained under 0.03 eV.", "check_against_measurements": {"summary": "The calculated electron barriers were compared with 84 published values, for cleanly laid metals and a few silicides on 16 semiconductors, and their difference between two semiconductors under one contact was 0.42 eV off (root mean square), or 0.38 eV without two partly finished cases. Diamond, SiC, GaN and ZnO were then set aside, as their barriers had been 0.6 to 1.2 eV off in separate checks of changing the contact, and on the other eleven it was 0.30 eV off, against 0.58 eV for predicting none, with barriers that were 0.16 eV too low on average, and nearly 0.4 eV on ZnS, ZnTe and CdTe. The difference between two contacts on one III–V crystal was worse than predicting none, and so was that between two nitrides or other such compounds on Si or Ge. On Ge, counting a later comparison, six of the seven contacts that were calculated under 0.35 eV measure 0.49 to 0.60. The ordered alloys, InAs, GaSb, AlSb, AlP, BP, BAs, BeTe, CdSe, the polar faces of CdS, compound contacts on any of these but Si and Ge, hole barriers, interface energies and the effect of changing the face are unchecked.", "properties": {"electron barrier": {"bar": "missed, with an error in a change of 0.42 eV, against a bar of 0.40 and 1.50 for predicting no change, once two partly finished cases are counted", "least_change_taken_as_resolved": "0.45 eV"}}, "failed": {"a barrier's change between two contacts on one III–V crystal": "an error in a change of 0.22 eV, against a bar of 0.40 and 0.17 for predicting no change", "a barrier's change between two nitrides or other such compounds on Si or Ge": "an error in a change of 0.36 eV, against a bar of 0.40 and 0.26 for predicting no change"}}, "known_limit": "Where our DFT code holds a lanthanide's 4f shell in the core, it uses pslibrary's PAW files with an added f projector. That projector was set by agreement with VASP, so a repeat in VASP isn't wholly independent.", "notes": ["arsenic's chemical potential is against its layers as r²SCAN relaxed them, which lie much further apart than in grey arsenic", "the 4f electrons of Gd are held in the core, as for a trivalent atom", "every interface is clean and at 0 K; the search lets the outer 3 to 4 Å of each crystal mix, which for a reactive metal can take up most or all of the contact, as that may be only 11 Å thick", "the search is short and can miss the lowest arrangement, and the barriers have no image lowering or band bending", "the k-mesh is shifted to leave out the zone's centre, so states at a band's very edge aren't sampled; a negative barrier means that the Fermi level lies in the band, and its size is rough", "VASP supplied the band edges' small steps from the k-mesh to the true extrema, and the spin–orbit shift", "the learned potential was given Y in place of Gd"], "caution": "Some of these results are doubtful; see the notes after them.", "electron_barrier_eV": 0.39, "hole_barrier_eV": 1.6, "hse06_band_gap_eV": 1.99, "interface_energy_J_per_m2": 0.08, "interface_energy_with_no_reservoir_J_per_m2": 1.16, "values_are": "means over the cells", "cells_without_a_result": 0, "barrier_standard_error_eV": 0.31, "barrier_standard_error_is": "from these cells' scatter", "chemical_potentials_against_the_elements_eV": {"Al": -0.63, "As": -0.63, "Gd": -0.91, "Si": -0.91}, "cells": [{"contact_face": "(001)", "contact_strains_percent": [4.0, 0.3], "area_angstrom2": 64.4, "formula": "Al32As36Gd21Si13", "electron_barrier_eV": 0.09, "hole_barrier_eV": 1.91, "interface_energy_J_per_m2": -0.13, "rough_electron_barriers_at_the_semiconductors_upper_and_lower_faces_from_the_field_in_its_middle_eV": [0.18, -0.01], "k_mesh": [4, 4, 1], "largest_force_eV_per_angstrom": 0.081, "relaxation_settled": true, "thickest_mixed_layer_angstrom": 1.7, "contact_atoms": 34, "contact_atoms_over_3.6_angstrom_from_the_semiconductors": 20, "structure_from_the_learned_potential": {"lattice_angstrom": [[8.028, 0.0, 0.0], [0.0, 8.028, 0.0], [-0.15, 1.431, 36.823]], "species": ["Si", "Si", "Gd", "Gd", "Gd", "Gd", "Gd", "Gd", "As", "As", "As", "As", "Al", "Al", "Al", "Al", "As", "As", "As", "As", "Al", "Al", "Al", "Al", "As", "As", "As", "As", "Al", "Al", "Al", "Al", "As", "As", "As", "As", "Al", "Al", "Al", "Al", "As", "As", "As", "As", "Al", "Al", "Al", "Al", "As", "As", "As", "As", "Al", "Al", "Al", "Al", "As", "As", "As", "As", "Al", "Al", "Al", "Al", "As", "As", "As", "As", "Al", "Al", "Al", "Al", "Gd", "As", "As", "Gd", "Gd", "As", "As", "Gd", "Gd", "Si", "Gd", "Gd", "Si", "Si", "Si", "Si", "Gd", "Gd", "Gd", "Gd", "Si", "Si", "Si", "Si", "Gd", "Gd", "Gd", "Gd", "Si", "Si"], "cartesian_positions_angstrom": [[6.019, 3.475, -14.777], [2.005, 3.479, -14.78], [8.028, 5.648, -14.621], [4.015, 5.65, -14.618], [2.006, 0.233, -12.938], [6.021, 0.233, -12.936], [6.022, 3.973, -12.048], [2.008, 3.973, -12.05], [4.014, 6.204, -11.693], [8.028, 6.204, -11.694], [4.01, 1.911, -11.42], [8.025, 1.912, -11.42], [2.008, 6.221, -10.052], [6.022, 6.221, -10.052], [2.006, 1.857, -9.855], [6.02, 1.857, -9.855], [6.021, 4.068, -8.698], [2.01, 4.068, -8.698], [2.002, 7.981, -8.397], [6.016, 7.981, -8.397], [8.029, 4.038, -7.203], [4.015, 4.038, -7.2], [4.009, 8.008, -6.992], [8.023, 8.008, -6.993], [4.013, 5.973, -5.688], [4.013, 2.052, -5.722], [8.027, 5.972, -5.689], [8.027, 2.053, -5.723], [6.021, 2.007, -4.257], [6.021, 6.021, -4.257], [2.007, 2.007, -4.257], [2.007, 6.021, -4.257], [6.021, 4.014, -2.838], [6.021, 0.0, -2.838], [2.007, 4.014, -2.838], [2.007, 0.0, -2.838], [0.0, 0.0, -1.419], [0.0, 4.014, -1.419], [4.014, 0.0, -1.419], [4.014, 4.014, -1.419], [0.0, 2.007, 0.0], [0.0, 6.021, 0.0], [4.014, 2.007, 0.0], [4.014, 6.021, 0.0], [2.007, 6.021, 1.419], [2.007, 2.007, 1.419], [6.021, 6.021, 1.419], [6.021, 2.007, 1.419], [2.007, 0.0, 2.838], [2.007, 4.014, 2.838], [6.021, 0.0, 2.838], [6.021, 4.014, 2.838], [4.014, 4.014, 4.257], [4.014, 0.0, 4.257], [8.028, 4.014, 4.257], [8.028, 0.0, 4.257], [3.999, 6.01, 5.72], [3.993, 2.015, 5.691], [8.063, 6.012, 5.717], [8.035, 2.017, 5.682], [6.019, 2.001, 7.044], [6.033, 5.984, 7.06], [1.994, 2.052, 7.112], [2.018, 6.007, 7.174], [1.994, 0.04, 8.528], [6.032, 8.016, 8.527], [6.024, 3.966, 8.603], [1.99, 4.01, 8.654], [3.98, 0.739, 9.778], [0.035, 0.601, 9.892], [3.963, 3.363, 9.995], [0.038, 3.273, 9.995], [6.072, 5.963, 10.642], [3.86, 7.461, 11.888], [7.856, 7.686, 12.154], [5.84, 1.785, 12.375], [1.87, 1.805, 12.384], [3.957, 4.094, 12.4], [7.807, 4.049, 12.393], [1.856, 5.988, 13.534], [5.832, 6.06, 13.877], [3.882, 0.359, 14.148], [3.864, 3.13, 15.172], [7.887, 3.139, 15.177], [1.827, 0.896, 15.21], [5.902, 0.903, 15.254], [5.884, 4.878, 16.561], [1.838, 4.902, 16.496], [3.842, 7.118, 16.676], [7.891, 7.167, 16.618], [5.871, 2.009, 18.023], [1.858, 2.001, 18.009], [3.857, 4.238, 18.014], [7.884, 4.262, 18.003], [3.863, 0.274, 19.45], [7.878, 0.263, 19.432], [5.876, 6.034, 19.4], [1.855, 6.036, 19.387], [3.861, 3.142, 20.932], [7.879, 3.144, 20.93], [5.87, 0.89, 20.945], [1.852, 0.888, 20.94]]}, "structure_relaxed_in_r2scan": {"lattice_angstrom": [[8.028, 0.0, 0.0], [0.0, 8.028, 0.0], [-0.152, 1.468, 36.892]], "species": ["Si", "Si", "Gd", "Gd", "Gd", "Gd", "Gd", "Gd", "As", "As", "As", "As", "Al", "Al", "Al", "Al", "As", "As", "As", "As", "Al", "Al", "Al", "Al", "As", "As", "As", "As", "Al", "Al", "Al", "Al", "As", "As", "As", "As", "Al", "Al", "Al", "Al", "As", "As", "As", "As", "Al", "Al", "Al", "Al", "As", "As", "As", "As", "Al", "Al", "Al", "Al", "As", "As", "As", "As", "Al", "Al", "Al", "Al", "As", "As", "As", "As", "Al", "Al", "Al", "Al", "Gd", "As", "As", "Gd", "Gd", "As", "As", "Gd", "Gd", "Si", "Gd", "Gd", "Si", "Si", "Si", "Si", "Gd", "Gd", "Gd", "Gd", "Si", "Si", "Si", "Si", "Gd", "Gd", "Gd", "Gd", "Si", "Si"], "cartesian_positions_angstrom": [[6.021, 3.45, -14.8], [2.006, 3.454, -14.815], [8.028, 5.609, -14.613], [4.012, 5.609, -14.609], [2.003, 0.236, -12.991], [6.024, 0.24, -12.984], [6.023, 4.004, -12.088], [2.006, 3.999, -12.1], [4.012, 6.206, -11.699], [8.031, 6.208, -11.7], [4.014, 1.916, -11.398], [8.029, 1.916, -11.39], [2.007, 6.228, -10.04], [6.023, 6.231, -10.041], [2.01, 1.882, -9.854], [6.019, 1.88, -9.853], [6.02, 4.078, -8.665], [2.008, 4.078, -8.664], [2.007, 7.999, -8.389], [6.02, 8.0, -8.387], [8.028, 4.034, -7.212], [4.014, 4.034, -7.211], [4.013, 8.014, -6.999], [8.028, 8.015, -7.0], [4.014, 5.973, -5.672], [4.014, 2.057, -5.697], [8.028, 5.973, -5.673], [8.028, 2.058, -5.697], [6.021, 2.007, -4.257], [6.021, 6.021, -4.257], [2.007, 2.007, -4.257], [2.007, 6.021, -4.257], [6.021, 4.014, -2.838], [6.021, 0.0, -2.838], [2.007, 4.014, -2.838], [2.007, 0.0, -2.838], [0.0, 0.0, -1.419], [0.0, 4.014, -1.419], [4.014, 0.0, -1.419], [4.014, 4.014, -1.419], [0.0, 2.007, 0.0], [0.0, 6.021, 0.0], [4.014, 2.007, 0.0], [4.014, 6.021, 0.0], [2.007, 6.021, 1.419], [2.007, 2.007, 1.419], [6.021, 6.021, 1.419], [6.021, 2.007, 1.419], [2.007, 0.0, 2.838], [2.007, 4.014, 2.838], [6.021, 0.0, 2.838], [6.021, 4.014, 2.838], [4.014, 4.014, 4.257], [4.014, 0.0, 4.257], [8.028, 4.014, 4.257], [8.028, 0.0, 4.257], [3.998, 6.008, 5.684], [3.994, 2.015, 5.668], [8.051, 6.012, 5.686], [8.02, 2.016, 5.666], [6.006, 1.998, 7.059], [6.025, 5.98, 7.065], [1.989, 2.05, 7.104], [2.013, 6.004, 7.154], [1.994, 0.027, 8.478], [6.017, 8.012, 8.491], [6.013, 3.966, 8.573], [1.968, 4.015, 8.614], [3.964, 0.733, 9.767], [0.03, 0.584, 9.867], [3.934, 3.364, 9.979], [0.026, 3.26, 10.0], [6.043, 5.946, 10.705], [3.877, 7.51, 11.866], [7.876, 7.685, 12.113], [5.827, 1.781, 12.414], [1.892, 1.812, 12.393], [3.979, 4.13, 12.365], [7.81, 4.04, 12.361], [1.862, 5.983, 13.507], [5.87, 6.075, 13.888], [3.872, 0.36, 14.153], [3.867, 3.116, 15.176], [7.894, 3.126, 15.163], [1.806, 0.907, 15.244], [5.915, 0.903, 15.286], [5.884, 4.872, 16.577], [1.846, 4.889, 16.498], [3.837, 7.116, 16.692], [7.888, 7.176, 16.609], [5.87, 2.035, 18.053], [1.852, 2.034, 18.027], [3.866, 4.244, 18.057], [7.876, 4.268, 18.074], [3.856, 0.288, 19.477], [7.883, 0.272, 19.444], [5.869, 6.048, 19.427], [1.855, 6.044, 19.405], [3.866, 3.153, 20.969], [7.874, 3.157, 20.97], [5.872, 0.883, 20.973], [1.854, 0.879, 20.961]]}}, {"contact_face": "(100)", "contact_strains_percent": [-1.4, -1.9], "area_angstrom2": 64.4, "formula": "Al32As37Gd23Si18", "electron_barrier_eV": 0.7, "hole_barrier_eV": 1.3, "interface_energy_J_per_m2": 0.29, "rough_electron_barriers_at_the_semiconductors_upper_and_lower_faces_from_the_field_in_its_middle_eV": [0.9, 0.49], "k_mesh": [6, 2, 1], "largest_force_eV_per_angstrom": 0.105, "relaxation_settled": true, "thickest_mixed_layer_angstrom": 0.0, "contact_atoms": 41, "contact_atoms_over_3.6_angstrom_from_the_semiconductors": 29, "structure_from_the_learned_potential": {"lattice_angstrom": [[4.014, 4.014, 0.0], [-8.028, 8.028, 0.0], [0.497, -0.234, 38.635]], "species": ["Si", "Si", "Si", "Si", "Si", "Si", "Gd", "Gd", "Gd", "Gd", "Gd", "As", "As", "As", "As", "As", "Al", "Al", "Al", "Al", "As", "As", "As", "As", "Al", "Al", "Al", "Al", "As", "As", "As", "As", "Al", "Al", "Al", "Al", "As", "As", "As", "As", "Al", "Al", "Al", "Al", "As", "As", "As", "As", "Al", "Al", "Al", "Al", "As", "As", "As", "As", "Al", "Al", "Al", "Al", "As", "As", "As", "As", "Al", "Al", "Al", "Al", "As", "As", "As", "As", "Al", "Al", "Al", "Al", "As", "As", "As", "As", "Gd", "Gd", "Gd", "Gd", "Gd", "Gd", "Si", "Si", "Si", "Si", "Si", "Si", "Gd", "Gd", "Gd", "Gd", "Gd", "Gd", "Si", "Si", "Si", "Si", "Si", "Si", "Gd", "Gd", "Gd", "Gd", "Gd", "Gd"], "cartesian_positions_angstrom": [[0.899, 2.926, -15.665], [-1.797, 5.637, -15.346], [-4.425, 8.262, -15.343], [-1.396, 3.246, -14.983], [-6.816, 8.657, -14.984], [-4.159, 5.903, -14.807], [-4.856, 10.788, -13.891], [0.716, 5.171, -13.883], [-2.14, 7.925, -13.262], [-2.146, 4.059, -12.359], [-5.967, 7.98, -12.339], [-0.95, 1.209, -12.05], [0.91, 2.783, -12.012], [-4.021, 6.032, -11.479], [-0.336, 6.253, -11.456], [-3.703, 9.782, -11.455], [1.723, 5.799, -10.038], [-5.748, 10.234, -10.024], [-5.866, 5.912, -9.854], [-2.177, 6.128, -9.845], [-1.997, 3.933, -8.674], [-6.035, 8.099, -8.666], [2.008, 4.009, -8.429], [-2.003, 8.029, -8.369], [-0.051, 3.967, -7.111], [-7.982, 8.074, -7.105], [-4.081, 8.065, -7.088], [-3.941, 3.977, -7.088], [-0.0, 2.007, -5.673], [0.002, 5.983, -5.699], [-4.013, 6.02, -5.71], [-4.017, 10.069, -5.697], [-2.007, 10.034, -4.257], [2.007, 2.007, -4.257], [-2.007, 2.007, -4.257], [-2.007, 6.021, -4.257], [-6.021, 8.028, -2.838], [2.007, 4.014, -2.838], [-2.007, 4.014, -2.838], [-2.007, 8.028, -2.838], [0.0, 8.028, -1.419], [-4.014, 8.028, -1.419], [0.0, 0.0, -1.419], [0.0, 4.014, -1.419], [-4.014, 6.021, 0.0], [-4.014, 10.034, 0.0], [0.0, 2.007, 0.0], [0.0, 6.021, 0.0], [-2.007, 2.007, 1.419], [-2.007, 6.021, 1.419], [-2.007, 10.034, 1.419], [2.007, 2.007, 1.419], [-2.007, 4.014, 2.838], [-2.007, 8.028, 2.838], [-6.021, 8.028, 2.838], [2.007, 4.014, 2.838], [0.0, 0.0, 4.257], [0.0, 4.014, 4.257], [-4.014, 4.014, 4.257], [-4.014, 8.028, 4.257], [0.003, 2.004, 5.696], [-0.008, 6.02, 5.694], [-4.026, 6.017, 5.678], [-3.999, 10.039, 5.682], [-5.997, 10.012, 7.091], [-2.034, 6.034, 7.092], [2.002, 6.016, 7.108], [-6.016, 6.034, 7.113], [2.024, 3.981, 8.52], [-2.033, 4.03, 8.525], [-2.087, 8.033, 8.531], [-5.926, 8.037, 8.563], [0.05, 0.081, 9.89], [-0.004, 3.986, 9.902], [-0.066, 7.915, 9.889], [-3.974, 8.032, 10.188], [-0.07, 5.982, 11.316], [0.009, 1.993, 11.341], [-3.571, 10.869, 11.946], [-4.534, 5.048, 11.985], [-5.553, 9.142, 12.723], [-2.534, 6.76, 12.752], [0.018, 4.0, 13.104], [3.349, 4.631, 14.015], [0.694, 7.363, 14.025], [-2.023, 9.99, 14.109], [-3.982, 8.032, 15.084], [1.454, 2.648, 15.158], [-1.327, 5.416, 15.164], [-0.96, 2.994, 15.75], [-6.354, 8.331, 15.767], [-3.657, 5.692, 15.782], [1.085, 5.067, 16.858], [-1.592, 7.755, 16.879], [-4.264, 10.39, 16.92], [0.411, 1.71, 18.03], [-2.266, 4.404, 18.019], [-4.932, 7.061, 18.031], [2.367, 3.674, 19.126], [-0.325, 6.367, 19.14], [-2.958, 8.998, 19.157], [2.028, 6.054, 19.738], [-0.607, 8.716, 19.788], [-3.279, 11.357, 19.744], [-0.035, 4.023, 20.85], [-2.679, 6.646, 20.937], [-5.307, 9.295, 20.852], [3.353, 4.658, 21.895], [0.649, 7.333, 22.083], [-1.992, 9.975, 22.073]]}, "structure_relaxed_in_r2scan": {"lattice_angstrom": [[4.014, 4.014, 0.0], [-8.028, 8.028, 0.0], [0.499, -0.24, 38.781]], "species": ["Si", "Si", "Si", "Si", "Si", "Si", "Gd", "Gd", "Gd", "Gd", "Gd", "As", "As", "As", "As", "As", "Al", "Al", "Al", "Al", "As", "As", "As", "As", "Al", "Al", "Al", "Al", "As", "As", "As", "As", "Al", "Al", "Al", "Al", "As", "As", "As", "As", "Al", "Al", "Al", "Al", "As", "As", "As", "As", "Al", "Al", "Al", "Al", "As", "As", "As", "As", "Al", "Al", "Al", "Al", "As", "As", "As", "As", "Al", "Al", "Al", "Al", "As", "As", "As", "As", "Al", "Al", "Al", "Al", "As", "As", "As", "As", "Gd", "Gd", "Gd", "Gd", "Gd", "Gd", "Si", "Si", "Si", "Si", "Si", "Si", "Gd", "Gd", "Gd", "Gd", "Gd", "Gd", "Si", "Si", "Si", "Si", "Si", "Si", "Gd", "Gd", "Gd", "Gd", "Gd", "Gd"], "cartesian_positions_angstrom": [[0.892, 2.932, -15.668], [-1.809, 5.638, -15.361], [-4.415, 8.257, -15.362], [-1.418, 3.259, -15.03], [-6.81, 8.644, -15.02], [-4.178, 5.889, -14.811], [-4.846, 10.772, -13.905], [0.707, 5.192, -13.892], [-2.14, 7.941, -13.305], [-2.114, 4.064, -12.341], [-5.975, 7.976, -12.338], [-0.965, 1.214, -12.014], [0.907, 2.783, -11.973], [-4.019, 6.026, -11.438], [-0.341, 6.3, -11.406], [-3.698, 9.746, -11.405], [1.688, 5.812, -10.011], [-5.723, 10.225, -10.005], [-5.861, 5.873, -9.846], [-2.183, 6.164, -9.834], [-2.0, 3.948, -8.666], [-6.03, 8.081, -8.663], [2.009, 4.011, -8.418], [-2.004, 8.029, -8.319], [-0.053, 3.965, -7.118], [-7.975, 8.074, -7.113], [-4.09, 8.063, -7.082], [-3.934, 3.977, -7.08], [-0.0, 2.007, -5.661], [0.006, 5.98, -5.683], [-4.013, 6.02, -5.689], [-4.02, 10.072, -5.682], [-2.007, 10.034, -4.257], [2.007, 2.007, -4.257], [-2.007, 2.007, -4.257], [-2.007, 6.021, -4.257], [-6.021, 8.028, -2.838], [2.007, 4.014, -2.838], [-2.007, 4.014, -2.838], [-2.007, 8.028, -2.838], [0.0, 8.028, -1.419], [-4.014, 8.028, -1.419], [0.0, 0.0, -1.419], [0.0, 4.014, -1.419], [-4.014, 6.021, 0.0], [-4.014, 10.034, 0.0], [0.0, 2.007, 0.0], [0.0, 6.021, 0.0], [-2.007, 2.007, 1.419], [-2.007, 6.021, 1.419], [-2.007, 10.034, 1.419], [2.007, 2.007, 1.419], [-2.007, 4.014, 2.838], [-2.007, 8.028, 2.838], [-6.021, 8.028, 2.838], [2.007, 4.014, 2.838], [0.0, 0.0, 4.257], [0.0, 4.014, 4.257], [-4.014, 4.014, 4.257], [-4.014, 8.028, 4.257], [0.002, 2.005, 5.677], [-0.002, 6.02, 5.676], [-4.025, 6.018, 5.656], [-4.001, 10.038, 5.66], [-6.0, 10.016, 7.076], [-2.029, 6.032, 7.071], [2.006, 6.017, 7.099], [-6.017, 6.032, 7.092], [2.026, 3.984, 8.496], [-2.026, 4.035, 8.495], [-2.077, 8.03, 8.492], [-5.941, 8.034, 8.524], [0.047, 0.057, 9.883], [-0.0, 3.997, 9.888], [-0.056, 7.935, 9.863], [-3.985, 8.02, 10.138], [0.006, 6.007, 11.286], [-0.039, 1.992, 11.294], [-3.59, 10.807, 11.9], [-4.494, 5.135, 11.913], [-5.553, 9.091, 12.701], [-2.53, 6.828, 12.727], [-0.008, 4.002, 13.091], [3.35, 4.632, 13.952], [0.688, 7.382, 13.96], [-2.02, 9.975, 14.108], [-3.995, 8.023, 15.097], [1.452, 2.654, 15.149], [-1.315, 5.42, 15.175], [-0.974, 2.991, 15.732], [-6.37, 8.333, 15.754], [-3.638, 5.687, 15.766], [1.096, 5.081, 16.877], [-1.573, 7.769, 16.918], [-4.258, 10.392, 16.93], [0.423, 1.719, 18.035], [-2.248, 4.41, 18.04], [-4.923, 7.078, 18.037], [2.358, 3.665, 19.191], [-0.323, 6.373, 19.206], [-2.962, 8.997, 19.216], [2.04, 6.049, 19.77], [-0.598, 8.727, 19.811], [-3.286, 11.364, 19.773], [-0.04, 4.01, 20.941], [-2.674, 6.658, 21.026], [-5.317, 9.287, 20.943], [3.334, 4.629, 21.971], [0.628, 7.333, 22.142], [-2.007, 9.953, 22.156]]}}], "notes_on_the_results": {"notes": ["in cells 1 and 2 the two interfaces together are rich in the semiconductor's anions, as the search could choose among a face's endings and add atoms; a real contact with fewer to draw on could have another barrier", "at electron barriers under 0.04 eV the Fermi level is inside r²SCAN's own conduction band, whose electrons may hold the barrier up", "in 1 of its 2 cells the two crystals have mixed, so the interface isn't abrupt: the barrier there is that of the mixed layer found, and not of the contact's own crystal and face, and the interface energy includes the heat of that reaction, as far as this thin cell and short search let it go", "the search could add or remove atoms at the chemical potentials given, as if from a reservoir, and the interface energy includes what that gained; had the two crystals been their only source, with pure elements left over, the same cells would give 1.16 J/m², or less if those elements reacted in turn"]}, "run_times": ["structure search with the learned potential PET-MAD, 2 runs (102 to 110 atoms): 323 to 369 s each on 16 vCPUs (Intel Xeon).", "r²SCAN relaxation in our DFT code, 2 runs (102 to 110 atoms): 129 to 179 s each on 16 vCPUs (AMD EPYC).", "r²SCAN single point in our DFT code, 2 runs (102 to 110 atoms): 191 to 491 s each on 16 vCPUs (AMD EPYC, Intel Xeon)."]}